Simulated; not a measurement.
{"formula": "HgIn2Te4", "space_group": "I-42m", "property": "relaxed structure and ground state", "method": {"name": "r²SCAN+rVV10", "program": "dft", "spin_orbit_shift_from": {"band gap": "r²SCAN+rVV10+SOC", "formation energy": "r²SCAN+rVV10+SOC"}, "in_general": "The crystal is relaxed with density functional theory in a plane-wave PAW code, using r²SCAN+rVV10, with spin. That is r²SCAN, a meta-GGA functional, with the nonlocal rVV10 term for dispersion forces. DFT starts from a learned potential's guess (PET-MAD or PET-OMat) where that lies near the starting structure, and from the starting structure too where the guess goes far. A few collinear magnetic orders are tried wherever a moment survives, and the relaxation keeps the starting symmetry unless such an order lowers it. All this is at 0 K, for perfectly ordered crystals, without zero-point energy, spin–orbit coupling or a Hubbard U.", "caveats": ["Two orderings of Hg and In have been reported. This is the one in I-42m, and the one in I-4 is calculated apart."]}, "values": {"volume_Å3_per_atom": 34.96, "density_g_per_cm3": 6.38, "formation_energy_eV_per_atom": -0.376, "cohesive_energy_eV_per_atom": 2.67, "band_gap_eV": 0.86, "least_direct_gap_eV": 0.86, "formation_energy_with_spin_orbit_eV_per_atom": -0.378, "band_gap_with_spin_orbit_eV": 0.61, "magnetic_order": "none"}, "structure": {"cell": {"a": 6.217, "c": 12.663}, "sites": [["Hg", "2a", 0, 0, 0], ["In", "4d", 0, 0.5, 0.25], ["Te", "8i", 0.2794, 0.2794, 0.1131]], "relaxed_in": "r²SCAN+rVV10", "starting_structure": "a guess, made by ordering Hg and In as in a defect stannite, in the cell of an entry of the Crystallography Open Database", "before_relaxation": {"space_group": "I-42m", "cell": {"a": 6.186, "c": 12.37}, "sites": [["Hg", "2a", 0, 0, 0], ["In", "4d", 0, 0.5, 0.25], ["Te", "8i", 0.273, 0.273, 0.113]]}}, "notes_on_the_results": {"notes": ["Relaxed HgIn₂Te₄: space group I-42m, 7 atoms in the primitive cell, 34.96 Å³ per atom, 6.38 g/cm³", "Neighbours: Hg has 4 Te at 2.84 Å [HgTe₄ tetrahedron, angles 105 to 120°]. In has 4 Te at 2.81 Å [InTe₄ tetrahedron, angles 104 to 112°]. Te has 2 In at 2.81 Å and 1 Hg at 2.84 Å.", "Formation energy: −0.376 eV per atom, from solid Hg (space group R-3m), fcc In (space group Fm-3m) and trigonal Te (space group P3_121).", "Magnetism: no moments survive from a start with parallel spins.", "Band gap (r²SCAN+rVV10): 0.86 eV, direct, at Γ.", "Band gap in r²SCAN+rVV10, with spin–orbit coupling: 0.61 eV, against 0.86 eV without it. With it the gap is direct, or nearly so.", "In r²SCAN+rVV10 the coupling lowers the formation energy by 0.002 eV per atom, to −0.378."]}, "run_times": {"this_calculation": ["The learned potential PET-MAD, first guess at the structure, which DFT may not use (7 atoms): 16 s on 4 vCPUs (AMD EPYC).", "r²SCAN+rVV10 single point, 4 runs (7 atoms): from 12 s (75 k-points) to 46 s (36 k-points, spin-polarised) on 4 vCPUs (AMD EPYC), summing to 90 s.", "r²SCAN+rVV10 relaxation (7 atoms, 75 k-points, 9 steps): 1.8 min on 4 vCPUs (AMD EPYC).", "r²SCAN+rVV10 single point with band energies, 4 runs (7 atoms, 5×5×5 k-mesh): from 16 s to 29 s (both of those: bands at 11 k-points) on 4 vCPUs, summing to 89 s.", "r²SCAN+rVV10+SOC single point with band energies, 2 runs (7 atoms, 75 k-points): 32 s (bands at 8 k-points) and 49 s (with a search for the band edges over many further k-points) on 16 vCPUs.", "Together these used 42 vCPU-minutes."]}}